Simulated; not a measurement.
{"series": "A metal's adatom takes a ligand from the terrace and desorbs (the metal and its face: Ta on Ta(110); the element that it takes: Cl; its other ligands, which are O atoms: 1; the atoms of that element on the cell's terrace: 4)", "what_changes": "the atoms of that element that it already has", "about": "These values are gathered from the members' own records, and the series may have further members that aren't given here. A pair of members is compared in the methods that have both. The methods disagree on it if two put it in opposite orders, each by more than any stated margin, and it's otherwise too close to tell if one is within that margin. Signs are counted likewise. A percentage is null where the mean size is within the margin. Agreement between methods doesn't show that they're right.", "quantities": [{"quantity": "the barrier to the ligand's uptake, from the lowest earlier minimum, in eV"}, {"quantity": "the reaction energy of the ligand's uptake, to the lowest adsorbed product found, in eV", "methods_and_checks": ["Plane-wave PAW DFT on slabs in the DFT code, with no zero-point terms. A learned potential proposed the structures, r²SCAN+rVV10 converged them, and any other method is a single point on those. This sort of step hasn't been checked against measurements. In a related check of 14 measured bonds of H, O, Cl and I atoms to metals, r²SCAN+rVV10 overbound by a mean 12% (28% in the four with a halogen), where RPBE erred by 5%. RPBE has no dispersion term, so can put a state that dispersion binds, as it does a large adsorbed molecule, far too high. The methods' agreement is therefore also counted without it."], "agreement": {"margin": 0.03, "all methods but RPBE": {"on_each_pair's_order": {"agree": 2, "disagree": 0, "too_close_to_tell": 1}}, "all methods": {"on_each_pair's_order": {"agree": 2, "disagree": 1}}, "rev-vdW-DF2 against r²SCAN+rVV10": {"on_each_pair's_order": {"agree": 2, "disagree": 0, "too_close_to_tell": 1}, "mean_difference": -0.08, "mean_absolute_difference_as_percent_of_the_mean_size": 29.6}, "RPBE against r²SCAN+rVV10": {"on_each_pair's_order": {"agree": 2, "disagree": 1}, "mean_difference": -0.0867, "mean_absolute_difference_as_percent_of_the_mean_size": 61.7}}}, {"quantity": "the desorption energy of the lowest adsorbed product found, in eV", "methods_and_checks": ["Plane-wave PAW DFT on slabs in the DFT code, with no zero-point terms. A learned potential proposed the structures, r²SCAN+rVV10 converged them, and any other method is a single point on those. This sort of step hasn't been checked against measurements. In a related check of 14 measured bonds of H, O, Cl and I atoms to metals, r²SCAN+rVV10 overbound by a mean 12% (28% in the four with a halogen), where RPBE erred by 5%. RPBE has no dispersion term, so can put a state that dispersion binds, as it does a large adsorbed molecule, far too high. The methods' agreement is therefore also counted without it."], "agreement": {"margin": 0.03, "all methods but RPBE": {"on_each_pair's_order": {"agree": 3, "disagree": 0}}, "all methods": {"on_each_pair's_order": {"agree": 3, "disagree": 0}}, "rev-vdW-DF2 against r²SCAN+rVV10": {"on_each_pair's_order": {"agree": 3, "disagree": 0}, "mean_difference": -0.527, "mean_absolute_difference_as_percent_of_the_mean_size": 9.6}, "RPBE against r²SCAN+rVV10": {"on_each_pair's_order": {"agree": 3, "disagree": 0}, "mean_difference": -2.08, "mean_absolute_difference_as_percent_of_the_mean_size": 38.1}}}, {"quantity": "the reaction energy, to the product in the gas, in eV", "methods_and_checks": ["Plane-wave PAW DFT on slabs in the DFT code, with no zero-point terms. A learned potential proposed the structures, r²SCAN+rVV10 converged them, and any other method is a single point on those. This sort of step hasn't been checked against measurements. In a related check of 14 measured bonds of H, O, Cl and I atoms to metals, r²SCAN+rVV10 overbound by a mean 12% (28% in the four with a halogen), where RPBE erred by 5%. RPBE has no dispersion term, so can put a state that dispersion binds, as it does a large adsorbed molecule, far too high. The methods' agreement is therefore also counted without it."], "agreement": {"margin": 0.03, "all methods but RPBE": {"on_each_pair's_order": {"agree": 3, "disagree": 0}}, "all methods": {"on_each_pair's_order": {"agree": 3, "disagree": 0}}, "rev-vdW-DF2 against r²SCAN+rVV10": {"on_each_pair's_order": {"agree": 3, "disagree": 0}, "mean_difference": -0.607, "mean_absolute_difference_as_percent_of_the_mean_size": 10.6}, "RPBE against r²SCAN+rVV10": {"on_each_pair's_order": {"agree": 3, "disagree": 0}, "mean_difference": -2.17, "mean_absolute_difference_as_percent_of_the_mean_size": 37.8}}}]}